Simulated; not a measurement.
{"formula": "CePtSb", "space_group": "F-43m", "property": "effective masses", "method": {"name": "r²SCAN+rVV10 without spin–orbit coupling or phonons, as the bare bands' conductivity masses, averaged over each edge's carriers at 300 K", "program": "The DFT code and BoltzTraP2 26.3.1", "known_error": "We have no test on magnets or on f bands, whose masses depend strongly on the functional."}, "notes": ["The distance to the next band is the least at one k-point, among the states within 0.1 eV of the edge.", "A density-of-states mass is that of one band with both spins which would hold as many carriers.", "Spin–orbit coupling on its heavy atoms can change the masses markedly.", "The moments are held in their order, which a real crystal may have lost at 300 K. Another order, even of nearly the same energy, can halve or double a heavy mass.", "The remaining notes are on the crystal's structure and ground state.", "r²SCAN leaves the 4f electron of trivalent Ce at the Fermi level, which can make an insulator a metal. A partly filled 4f shell has several states in r²SCAN, and a calculation can end in one that is up to 0.1 eV per atom above the lowest.", "r²SCAN+rVV10 can choose the wrong magnetic order, or give one to a crystal that really has none."], "caution": "Some of these results are doubtful; see the notes after them.", "values": {"electron_mass_mₑ": 0.27, "electron_density_of_states_mass_mₑ": 0.1, "effective_density_of_conduction_states_at_300_K_per_cm3": 8.5e+17, "conduction_bottom_at": "Γ", "distance_to_the_next_conduction_band_of_its_spin_eV": 0.54, "distance_to_the_conduction_bottom_of_the_other_spin_eV": 0.12, "hole_mass_mₑ": 2.7, "hole_density_of_states_mass_mₑ": 9.2, "effective_density_of_valence_states_at_300_K_per_cm3": 7e+20, "valence_top_at": "X", "distance_to_the_next_valence_band_of_its_spin_eV": 1.24, "distance_to_the_valence_top_of_the_other_spin_eV": 0.38}, "structure": {"cell": {"a": 6.729}, "sites": [["Ce", "4a", 0, 0, 0], ["Pt", "4c", 0.25, 0.25, 0.25], ["Sb", "4b", 0.5, 0.5, 0.5]], "relaxed_in": "r²SCAN+rVV10", "starting_structure": "a calculated one, made by putting other elements into a structure from the Materials Project or the Crystallography Open Database and relaxing it with the learned potential PET-OMat"}, "ground_state": {"method": "r²SCAN+rVV10", "program": "dft", "energy_above_hull_meV_per_atom": 14, "magnetic_order": "ferromagnetic", "kind_of_order_is_decided_in_this_method": false}, "notes_on_the_results": {"notes": ["HSE06 puts the conduction bottom at X, so the electrons' masses may differ from these.", "HSE06 puts the valence top at Γ, so the holes' masses may differ from these.", "The gap of these bands, 0.20 eV, is well under HSE06's, 0.90, so a light band's mass is probably too light.", "The conduction band may be cerium's 4f, which r²SCAN misplaces.", "The remaining notes are on the crystal's structure and ground state.", "The crystal lies 14 meV per atom above another structure of this formula, one built by analogy with a form of NdPtSb, in space group P6_3mc.", "The magnetic order is undecided, since the lowest states are too close to rank with confidence.", "The gap depends on the order: in r²SCAN+rVV10 and on the same k-points, another state, with opposed spins and no net moment, has a gap that is 0.09 eV wider.", "In our tests on intermetallic compounds and pnictides of trivalent Ce, HSE06 closed so narrow a gap in about half, and widened it in most others. So the gap in r²SCAN+rVV10 can be too wide as well as too narrow, and the crystal may be a metal."]}, "run_times": {"this_property": ["r²SCAN+rVV10 single point with band energies, 7 runs (3 atoms, 8×8×8 k-mesh, spin-polarised): from 9 s (bands at 1 k-point) to 29 s (bands at 320 k-points) on 4 vCPUs (Intel Xeon), summing to 2.1 min.", "BoltzTraP2, band interpolation and Boltzmann transport (3 atoms, 8 bands, 347 irreducible k-points): 32 s on 4 vCPUs (AMD EPYC).", "Together these used 10 vCPU-minutes."]}}